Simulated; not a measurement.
{"formula": "C2H13B11KNO", "space_group": "C2/m", "property": "relaxed structure and formation energy", "method": {"name": "r²SCAN+rVV10", "program": "dft", "known_error": "On molecular and organic crystals with hydrogen in our tests, none with a Hubbard U, it put 14 formation energies 0.1 eV per atom below their measured enthalpies, and made volumes 5% too small, on average. Its competing phases and elements may have used one too. Put on one zero, their energies agreed within 0.13 meV per atom in nine of ten, but about one magnetic run in fifty ended in another state."}, "notes": ["The hull is built from a list of measured and predicted phases of these elements, in the same method. Most of those were relaxed by a learned potential and then loosely by DFT, which in a few left the potential's cell as it was.", "The formation energy leaves out zero-point energy, which matters with so much hydrogen, and in our tests those of compounds rich in N–H bonds lay 0.06 to 0.19 eV per atom below their measured enthalpies.", "An organic compound can lie far above the hull and still keep, since its bonds change only over high barriers.", "The groups are judged by their atoms' distances, and leave out bonds to metals.", "A label such as B1 counts that element's sites, in the structure's order.", "Our list of phases has no other structure of this formula, so none was compared.", "The gap in r²SCAN+rVV10 is typically 20 to 30% too narrow, by our tests."], "values": {"formation_energy_eV_per_atom": -0.322, "energy_above_hull_meV_per_atom": 202, "cohesive_energy_eV_per_atom": 4.59, "band_gap_eV": 5.07, "gap_is_direct": true, "least_direct_gap_eV": 5.07, "density_g_per_cm3": 1.36, "volume_Å3_per_atom": 9.49, "magnetic_order": "none", "covalent_groups_of_non_metals_per_formula_unit": {"C2H13B11NO": 1}, "dimensions_of_bonding": 3, "is_polar": false, "nearest_neighbours_Å": {"N–H": 1.03, "C–H": 1.1, "B–H": 1.18, "C–O": 1.24, "C–N": 1.33, "K–H": 2.61}, "neighbours": {"K": "9 H at 2.61 to 3.02 Å and 1 O at 2.67 Å", "B1, B2, B4 and B7": "1 H at 1.19 to 1.20 Å and 5 B at 1.76 to 1.78 Å", "B3, B5 and B6": "1 H at 1.18 to 1.19 Å, 1 C at 1.70 to 1.72 Å and 4 B at 1.76 to 1.79 Å", "C1": "1 N at 1.43 Å and 5 B (1 at 1.70, 2 at 1.71 and 2 at 1.72 Å)", "C2": "1 H at 1.10 Å, 1 O at 1.24 Å and 1 N at 1.33 Å (O–C–N 124°)", "O": "1 C at 1.24 Å and 1 K at 2.67 Å", "N": "1 H at 1.03 Å and 2 C at 1.33 and 1.43 Å (C–N–C 123°)", "H1, H5, H6, H8 and H9": "1 B at 1.18 to 1.19 Å and 1 K at 2.71 to 3.02 Å", "H2": "1 B at 1.20 Å and 1 K at 2.61 Å", "H3": "1 C at 1.10 Å", "H4": "1 N at 1.03 Å, facing 1 O at 1.79 Å (N–H···O 176°)", "H7": "1 B at 1.19 Å"}, "shortest_distances_of_other_pairs_Å": {"K–B": 3.22}, "lowest_mixture_of_other_formulas": [{"formula": "K2B12H12", "space_group": "Fm-3", "share_of_atoms": 0.425, "formation_energy_eV_per_atom": -0.398, "structure_is_from": "the Materials Project"}, {"formula": "CH4", "space_group": "I-43m", "share_of_atoms": 0.315, "formation_energy_eV_per_atom": -0.258, "structure_is_from": "the Materials Project"}, {"formula": "B6O", "space_group": "R-3m", "share_of_atoms": 0.165, "formation_energy_eV_per_atom": -0.763, "structure_is_from": "the Materials Project"}, {"formula": "BN", "space_group": "P6_3/mmc", "share_of_atoms": 0.069, "formation_energy_eV_per_atom": -1.409, "structure_is_from": "the Materials Project"}, {"formula": "K5B19O31", "space_group": "C2/c", "share_of_atoms": 0.019, "formation_energy_eV_per_atom": -2.62, "structure_is_from": "the Materials Project"}, {"formula": "C", "share_of_atoms": 0.006}], "energy_above_that_mixture_meV_per_atom": 202}, "measured": ["Measured at 173 K: a = 10.774 Å, b = 9.252 Å, c = 11.794 Å and β = 101.67° (Hailmann et al., Inorganic chemistry, 2014; COD 4340862). The relaxed volume is 4.4% smaller. In the measured cell, the relaxed fractional coordinates put every atom but H within 0.08 Å of its measured place, and every H within 0.31 Å. A measured place of H is often rough, above all where it was found with X-rays, which hardly see H and put it too near the atom that it is bonded to.", "Measured: volume 9.93 Å³/atom (173 K, diffraction)."], "structure": {"cell": {"a": 10.753, "b": 8.984, "c": 11.655, "beta": 102.14}, "sites": [["K", "4i", 0.2378, 0, 0.1537], ["B", "4i", 0.0609, 0, 0.7235], ["B", "4i", 0.1418, 0, 0.8728], ["B", "4i", 0.3801, 0, 0.8014], ["B", "8j", 0.1467, 0.16, 0.7853], ["B", "8j", 0.1547, 0.0995, 0.6425], ["B", "8j", 0.2062, 0.34, 0.2586], ["B", "8j", 0.2128, 0.4007, 0.1162], ["C", "4i", 0.2934, 0, 0.661], ["C", "4i", 0.3087, 0, 0.4562], ["O", "4i", 0.3674, 0, 0.3756], ["N", "4i", 0.3639, 0, 0.5699], ["H", "4i", 0.0519, 0, 0.3051], ["H", "4i", 0.0822, 0, 0.9486], ["H", "4i", 0.2045, 0, 0.4382], ["H", "4i", 0.4621, 0, 0.5935], ["H", "4i", 0.4924, 0, 0.8155], ["H", "8j", 0.0932, 0.2723, 0.7991], ["H", "8j", 0.1198, 0.1653, 0.5533], ["H", "8j", 0.1491, 0.2365, 0.2847], ["H", "8j", 0.1629, 0.3303, 0.032]], "relaxed_in": "r²SCAN+rVV10", "before_relaxation": {"source": "a measured one from the Crystallography Open Database", "space_group": "C2/m", "cell": {"a": 10.774, "b": 9.252, "c": 11.794, "beta": 101.67}, "sites": [["K", "4i", 0.2425, 0, 0.158], ["B", "4i", 0.0602, 0, 0.7301], ["B", "4i", 0.1429, 0, 0.8762], ["B", "4i", 0.3804, 0, 0.8004], ["B", "8j", 0.1468, 0.1563, 0.7895], ["B", "8j", 0.1523, 0.0973, 0.6468], ["B", "8j", 0.2065, 0.3435, 0.2573], ["B", "8j", 0.2113, 0.4027, 0.1158], ["C", "4i", 0.2915, 0, 0.6628], ["C", "4i", 0.3071, 0, 0.4598], ["O", "4i", 0.3643, 0, 0.3793], ["N", "4i", 0.3603, 0, 0.5704], ["H", "4i", 0.042, 0, 0.295], ["H", "4i", 0.093, 0, 0.945], ["H", "4i", 0.219, 0, 0.442], ["H", "4i", 0.433, 0, 0.588], ["H", "4i", 0.484, 0, 0.813], ["H", "8j", 0.099, 0.256, 0.8048], ["H", "8j", 0.119, 0.155, 0.567], ["H", "8j", 0.1522, 0.25, 0.279], ["H", "8j", 0.163, 0.34, 0.043]]}}, "notes_on_the_results": {"notes": ["DFT reaches this structure both by itself and after a learned potential has taken the relaxation's first steps. No distortion of lower symmetry was looked for, except any that an order of spins or orbitals brings, so the crystal may be unstable against one.", "The formation energy is relative to bcc K, α-rhombohedral B, graphite, O₂ molecules, N₂ molecules and H₂ molecules.", "The relaxed crystal is itself among the listed phases, and the Materials Project or the COD lists a sample in its space group.", "No moments survive from a start with parallel spins.", "The band gap is direct, at the zone-boundary point k = (1, 0, 0). The valence bands are as high at the zone-boundary point k = (1, 0, −0.5), to within 0.01 eV. Here k is in the reciprocal axes of the conventional cell."]}, "run_times": {"relaxation_and_ground_state": ["The learned potential PET-MAD, first guess at the structure, which DFT may not use (58 atoms): 34 s on 4 vCPUs (AMD EPYC).", "r²SCAN+rVV10 single point, 2 runs (58 atoms, spin-polarised): 13 s (18 k-points) and 14 s (16 k-points) on 16 vCPUs (AMD EPYC).", "r²SCAN+rVV10 relaxation, 3 runs (58 atoms): from 18 s (16 k-points, 9 steps) to 23 s (96 k-points, 2 steps) on 16 vCPUs (AMD EPYC), summing to 59 s.", "r²SCAN+rVV10 single point with band energies, 2 runs (58 atoms, 18 k-points): 12 s (bands at 20 k-points) and 20 s (bands at 55 k-points) on 16 vCPUs (AMD EPYC).", "Together these used 34 vCPU-minutes."]}}